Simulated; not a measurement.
{"material": "amorphous SiO₂/largely crystalline HfO₂ with an oxide layer of 75% Ta and 25% Cs", "family": "dipole layers between amorphous silica and largely crystalline hafnia", "design": {"dopant": "Ta", "codopant": "Cs", "share": 25}, "added_cations_1e14_per_cm2": {"Cs": 1.81, "Ta": 5.44}, "method": "Learned potentials made this structure. NEP89 quenched the two films, and PET-MAD relaxed them, and then, with every mass set to 25 u, melted the middle of the stack at 5000 K, held it at 3200 K for 4.5 ps, cooled it to 1400 K in 9 ps and then to 100 K, and relaxed it. r²SCAN at 500 eV (PAW, Γ point, dipole correction) then relaxed it for up to 12 steps, towards 0.12 eV/Å. Atoms tagged 0 stayed where the potentials put them, and those tagged 2 moved as one body. The undoped stacks' and crystalline oxides' values were calculated beforehand in the DFT code, with the same PAW files. A threshold shift is the vacuum step of a blank, which is the same stack with a layer of HfO₂, less this stack's.", "check_against_measurements": "This method missed its check: for six elements, differences between mean shifts were 0.32 V off, where 0.25 was allowed and predicting no change gives 0.44. That supports a large change's direction, and not its size. The other quantities are unchecked. No measured shift was compared for Cs.", "limits": "There is no silicon channel, gate metal or fixed charge, and the layer was put at the interface by hand. The potentials have no explicit long-range electrostatics. PET-MAD's energies favour large dipoles more than r²SCAN's do, so it probably exaggerates differences between layers. The slab's free faces can set its gap. The melt's height is fixed by an assumed volume for each oxide, which the added thickness mostly repeats.", "note": "This is one small glass. Its step scatters from glass to glass by 0.6 to 1.2 V, depending on the layer, so only the mean of many is a prediction. A state's shares are as the DFT code divides it among the atoms, and another division would give other shares.", "zero_of_the_shifts": "The blank only adds HfO₂ to HfO₂, which should shift nothing, yet its vacuum step lies 0.26 ± 0.05 V from that of the stack with no layer, for an unknown cause. So the zero of these shifts is unsure by about that much, and those from the blank were mostly more negative than the measured ones.", "threshold_shift_of_all_cells_V": {"mean": -0.837, "standard_error": 0.093, "cells": 128, "mean_from_the_stack_with_no_layer": -0.572}, "r2SCAN": {"vacuum_step_hafnia_less_silica_eV": 0.667, "slab_gap_eV": 3.678, "highest_filled_state_shares": {"O": 0.95, "Si": 0.0, "Hf": 0.05, "Cs": 0.0, "Ta": 0.0}, "lowest_empty_state_shares": {"O": 0.71, "Si": 0.27, "Hf": 0.0, "Cs": 0.01, "Ta": 0.0}, "threshold_shift_V": -2.192, "largest_force_left_eV_per_angstrom": 0.099, "dopants": {"Cs": {"effective_coordination_number": 7.12, "oxygen_bond_angstrom": 3.111, "share_of_its_oxygens_on_Si": 0.71, "share_of_its_oxygens_on_Hf": 0.5}, "Ta": {"effective_coordination_number": 4.81, "oxygen_bond_angstrom": 1.927, "share_of_its_oxygens_on_Si": 0.18, "share_of_its_oxygens_on_Hf": 0.79}}, "Si_O_Si_bridges": 44, "oxygens_on_one_Si": 8, "O_O_bonds": 0}, "structure_from_the_learned_potentials": {"cell_angstrom": [10.5, 10.5, 30.0], "elements": "O Si Si O O O Si O O O O Si O Si Si O Si Si O O O Si Si O O O O O O O O O Si O O O Si Si O O O Si O O O O Si O Si O Si O O O O Si O O Si Si O O Si Si O O Si O Si O O O Hf O O Hf O O Hf O O O Hf Hf Hf O O Hf O O Hf O O Hf O O O Hf O O O O O O Hf Hf O O O O O O O O O O O Hf Hf O O O O O O Hf Hf O O Hf O O Hf Hf Hf O O O O Hf O Hf Hf Hf O O Cs Ta O Ta O O Ta O O O O O Ta O O Ta O O Cs O Ta O", "tags": "110111100111101011111011101101111001010000000011000001100111110010010000122122112221122122111222111111122111211212221221112122122211222221111221111111111111111111111111", "positions_angstrom": [[1.267, 2.567, 9.974], [1.679, 8.083, 9.556], [0.545, 3.571, 8.97], [0.173, 1.788, 12.326], [0.014, 4.721, 10.053], [8.08, 1.753, 9.258], [2.519, 3.194, 14.191], [4.433, 6.752, 5.383], [5.133, 9.379, 5.879], [8.587, 0.328, 13.352], [4.856, 5.492, 9.623], [10.023, 6.168, 10.595], [9.175, 10.188, 15.687], [8.955, 9.348, 7.019], [3.308, 0.071, 14.538], [5.259, 4.156, 5.439], [10.261, 7.127, 13.559], [8.394, 9.553, 14.392], [1.29, 7.602, 13.77], [5.816, 1.637, 10.384], [2.945, 1.631, 14.278], [8.358, 6.497, 8.273], [3.247, 10.128, 11.43], [8.07, 2.272, 11.785], [2.166, 3.398, 12.553], [4.256, 7.725, 7.82], [8.608, 6.458, 9.865], [9.995, 6.04, 14.735], [6.817, 6.023, 8.197], [1.897, 9.994, 15.235], [9.197, 8.33, 13.687], [5.454, 8.949, 18.304], [5.715, 0.164, 9.642], [9.848, 2.943, 7.995], [9.446, 10.3, 8.233], [6.869, 9.252, 14.724], [4.066, 5.213, 5.817], [1.547, 2.251, 11.568], [5.896, 3.523, 7.849], [5.955, 1.586, 5.924], [10.474, 4.151, 5.706], [6.244, 3.152, 6.303], [1.408, 8.662, 8.056], [2.59, 8.597, 5.816], [10.284, 9.016, 6.094], [8.441, 7.936, 7.593], [7.212, 2.479, 10.413], [9.423, 0.127, 10.848], [6.064, 0.06, 6.537], [7.864, 3.404, 6.117], [1.165, 8.214, 6.523], [2.559, 4.74, 5.369], [1.379, 4.453, 7.872], [7.163, 9.894, 9.745], [2.648, 1.105, 11.345], [1.242, 4.994, 6.321], [0.971, 6.608, 6.352], [2.636, 6.75, 9.534], [9.214, 1.121, 12.119], [8.557, 0.217, 9.497], [4.6, 9.917, 10.534], [6.956, 4.045, 10.139], [9.262, 3.897, 6.781], [3.867, 6.323, 8.61], [2.228, 9.099, 10.683], [5.434, 0.229, 8.037], [4.122, 8.143, 6.222], [0.32, 7.483, 10.113], [6.134, 4.733, 8.91], [9.126, 5.378, 7.423], [7.634, 10.082, 6.38], [3.843, 5.244, 7.416], [4.071, 4.898, 16.624], [5.576, 7.53, 22.814], [5.575, 10.253, 22.621], [5.495, 8.657, 16.193], [9.075, 7.529, 22.813], [7.327, 5.043, 24.575], [2.224, 5.138, 20.328], [0.469, 9.86, 18.284], [9.078, 10.253, 22.621], [0.325, 2.602, 24.625], [9.075, 3.75, 24.202], [0.273, 1.867, 19.044], [7.391, 2.169, 19.497], [3.824, 5.044, 24.576], [9.074, 2.279, 22.813], [5.444, 10.156, 20.388], [3.825, 7.852, 24.628], [7.325, 2.602, 24.631], [9.09, 9.805, 20.497], [0.378, 0.963, 20.915], [9.317, 3.299, 19.331], [9.077, 8.999, 24.204], [0.326, 7.852, 24.627], [0.326, 10.294, 24.578], [7.333, 3.625, 20.95], [2.056, 10.062, 20.564], [3.881, 8.088, 14.874], [1.2, 3.558, 15.083], [0.423, 8.897, 20.631], [2.597, 8.262, 17.436], [0.262, 5.656, 20.872], [0.324, 5.044, 24.576], [2.076, 3.749, 24.202], [0.516, 7.748, 18.473], [3.762, 8.955, 20.282], [8.115, 5.693, 18.556], [7.325, 10.292, 24.578], [9.118, 8.049, 19.155], [7.236, 0.82, 21.027], [9.077, 5.003, 22.618], [3.918, 6.168, 20.998], [2.076, 10.252, 22.621], [5.576, 5.004, 22.62], [5.576, 2.279, 22.815], [7.506, 2.387, 17.408], [5.576, 3.75, 24.202], [7.325, 6.415, 23.102], [1.972, 7.079, 19.62], [7.15, 8.95, 20.252], [2.222, 5.882, 15.848], [2.076, 2.278, 22.813], [8.927, 0.75, 19.135], [3.826, 2.603, 24.628], [3.825, 1.163, 23.104], [8.909, 4.949, 20.488], [7.326, 7.851, 24.63], [2.075, 5.003, 22.619], [2.076, 8.999, 24.203], [7.398, 6.231, 21.011], [3.773, 0.918, 21.027], [0.325, 6.414, 23.101], [5.576, 9.0, 24.204], [0.324, 1.164, 23.103], [2.075, 7.53, 22.811], [3.825, 10.293, 24.579], [0.401, 1.59, 16.999], [3.34, 5.384, 18.475], [3.88, 7.382, 18.818], [7.31, 7.874, 16.958], [7.325, 1.164, 23.104], [3.825, 6.415, 23.102], [5.662, 4.95, 20.54], [4.519, 10.43, 15.575], [4.006, 3.645, 20.503], [6.286, 2.059, 14.608], [0.37, 10.304, 16.47], [9.11, 4.133, 16.33], [7.247, 7.582, 18.768], [5.421, 1.297, 19.163], [6.082, 4.621, 16.133], [2.204, 7.754, 15.578], [6.176, 3.912, 18.82], [1.699, 3.3, 19.491], [3.75, 4.096, 14.684], [5.71, 6.53, 19.236], [4.722, 6.829, 16.834], [0.238, 4.952, 16.033], [3.509, 9.901, 13.015], [0.329, 5.824, 17.685], [3.643, 2.287, 19.209], [0.371, 8.228, 16.358], [2.31, 0.901, 18.986], [4.059, 6.265, 12.512], [3.821, 3.001, 17.511], [7.425, 4.234, 17.33], [9.978, 6.258, 12.198]]}, "structure_after_r2SCAN": {"cell_angstrom": [10.5, 10.5, 30.0], "elements": "O Si Si O O O Si O O O O Si O Si Si O Si Si O O O Si Si O O O O O O O O O Si O O O Si Si O O O Si O O O O Si O Si O Si O O O O Si O O Si Si O O Si Si O O Si O Si O O O Hf O O Hf O O Hf O O O Hf Hf Hf O O Hf O O Hf O O Hf O O O Hf O O O O O O Hf Hf O O O O O O O O O O O Hf Hf O O O O O O Hf Hf O O Hf O O Hf Hf Hf O O O O Hf O Hf Hf Hf O O Cs Ta O Ta O O Ta O O O O O Ta O O Ta O O Cs O Ta O", "tags": "110111100111101011111011101101111001010000000011000001100111110010010000122122112221122122111222111111122111211212221221112122122211222221111221111111111111111111111111", "positions_angstrom": [[1.274, 2.524, 9.922], [1.643, 8.013, 9.532], [0.545, 3.571, 8.97], [0.196, 1.692, 12.282], [-0.005, 4.682, 10.032], [8.054, 1.729, 9.242], [2.594, 2.92, 14.068], [4.433, 6.752, 5.383], [5.133, 9.379, 5.879], [8.629, 0.174, 13.306], [4.86, 5.499, 9.612], [9.994, 6.119, 10.573], [9.164, 9.879, 15.635], [8.955, 9.348, 7.019], [3.363, -0.198, 14.464], [5.259, 4.156, 5.439], [10.33, 6.942, 13.534], [8.422, 9.344, 14.293], [1.378, 7.352, 13.676], [5.822, 1.57, 10.412], [2.987, 1.356, 14.162], [8.358, 6.497, 8.273], [3.263, 9.989, 11.37], [8.097, 2.199, 11.771], [2.256, 3.215, 12.447], [4.256, 7.725, 7.82], [8.569, 6.41, 9.866], [10.03, 5.816, 14.652], [6.817, 6.023, 8.197], [1.968, 9.678, 15.107], [9.285, 8.167, 13.586], [5.522, 8.569, 18.131], [5.719, 0.116, 9.637], [9.848, 2.943, 7.995], [9.446, 10.3, 8.233], [6.892, 9.004, 14.542], [4.066, 5.213, 5.817], [1.561, 2.111, 11.486], [5.896, 3.523, 7.849], [5.955, 1.586, 5.924], [10.474, 4.151, 5.706], [6.244, 3.152, 6.303], [1.408, 8.662, 8.056], [2.59, 8.597, 5.816], [10.284, 9.016, 6.094], [8.441, 7.936, 7.593], [7.207, 2.438, 10.425], [9.43, 0.075, 10.812], [6.064, 0.06, 6.537], [7.864, 3.404, 6.117], [1.165, 8.214, 6.523], [2.559, 4.74, 5.369], [1.379, 4.453, 7.872], [7.167, 9.852, 9.709], [2.62, 0.94, 11.224], [1.242, 4.994, 6.321], [0.971, 6.608, 6.352], [2.585, 6.676, 9.475], [9.231, 1.032, 12.11], [8.547, 0.199, 9.488], [4.596, 9.81, 10.443], [6.921, 4.003, 10.145], [9.262, 3.897, 6.781], [3.867, 6.323, 8.61], [2.22, 8.961, 10.679], [5.434, 0.229, 8.037], [4.122, 8.143, 6.222], [0.259, 7.425, 10.023], [6.134, 4.733, 8.91], [9.126, 5.378, 7.423], [7.634, 10.082, 6.38], [3.843, 5.244, 7.416], [4.165, 4.546, 16.429], [5.673, 7.041, 22.545], [5.671, 9.764, 22.351], [5.553, 8.355, 16.036], [9.172, 7.04, 22.543], [7.424, 4.554, 24.306], [2.307, 4.671, 20.088], [0.537, 9.521, 18.122], [9.175, 9.764, 22.352], [0.422, 2.114, 24.356], [9.172, 3.262, 23.933], [0.375, 1.434, 18.8], [7.483, 1.73, 19.212], [3.921, 4.555, 24.306], [9.17, 1.79, 22.543], [5.541, 9.725, 20.131], [3.921, 7.363, 24.358], [7.422, 2.113, 24.362], [9.175, 9.377, 20.227], [0.466, 0.495, 20.653], [9.412, 2.865, 19.055], [9.174, 8.511, 23.935], [0.423, 7.363, 24.358], [0.423, 9.805, 24.309], [7.423, 3.168, 20.668], [2.16, 9.637, 20.303], [3.961, 7.873, 14.669], [1.277, 3.261, 14.938], [0.526, 8.431, 20.351], [2.645, 7.929, 17.338], [0.348, 5.199, 20.611], [0.421, 4.555, 24.306], [2.173, 3.261, 23.933], [0.624, 7.372, 18.331], [3.852, 8.511, 20.092], [8.21, 5.273, 18.308], [7.422, 9.804, 24.309], [9.194, 7.656, 18.884], [7.328, 0.365, 20.74], [9.174, 4.514, 22.349], [4.033, 5.715, 20.72], [2.173, 9.764, 22.352], [5.673, 4.515, 22.35], [5.673, 1.79, 22.546], [7.581, 1.994, 17.114], [5.673, 3.261, 23.933], [7.422, 5.926, 22.833], [2.07, 6.624, 19.433], [7.238, 8.491, 20.03], [2.281, 5.565, 15.668], [2.173, 1.789, 22.544], [9.002, 0.328, 18.865], [3.922, 2.114, 24.359], [3.922, 0.674, 22.834], [9.004, 4.493, 20.224], [7.423, 7.363, 24.36], [2.171, 4.515, 22.35], [2.172, 8.511, 23.934], [7.486, 5.774, 20.731], [3.874, 0.476, 20.749], [0.421, 5.925, 22.832], [5.673, 8.511, 23.935], [0.421, 0.675, 22.833], [2.172, 7.041, 22.542], [3.922, 9.805, 24.31], [0.518, 1.241, 16.765], [3.421, 4.967, 18.248], [3.962, 6.96, 18.662], [7.332, 7.48, 16.725], [7.421, 0.675, 22.835], [3.922, 5.926, 22.832], [5.753, 4.499, 20.275], [4.57, 10.165, 15.507], [4.093, 3.198, 20.232], [6.237, 1.75, 14.407], [0.412, 9.944, 16.309], [9.182, 3.784, 16.072], [7.331, 7.153, 18.538], [5.52, 0.865, 18.881], [6.168, 4.31, 15.9], [2.34, 7.438, 15.474], [6.245, 3.492, 18.548], [1.791, 2.869, 19.216], [3.852, 3.808, 14.491], [5.8, 6.076, 18.94], [4.709, 6.52, 16.591], [0.297, 4.643, 15.876], [3.591, 9.722, 12.913], [0.4, 5.443, 17.546], [3.76, 1.859, 18.918], [0.469, 7.887, 16.194], [2.426, 0.483, 18.717], [4.059, 6.019, 12.451], [3.915, 2.602, 17.226], [7.502, 3.843, 17.08], [10.004, 6.13, 12.153]]}, "run_times": ["melt and quench of 2 cells with the learned potential PET-MAD, 64 runs (168 atoms): 2,110 to 6,771 s each on 4 vCPUs (AMD EPYC, Intel Xeon).", "r²SCAN relaxation, 128 runs (168 atoms): 144 to 1,174 s each on 16 vCPUs (AMD EPYC, Intel Xeon).", "HSE06 single point, 4 runs (168 atoms): 467 to 1,101 s each on 16 vCPUs (AMD EPYC)."]}